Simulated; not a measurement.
{"formula": "K2MgPuO6", "space_group": "Fm-3m", "property": "band gap", "method": {"name": "HSE06, without phonons or spin–orbit coupling, but for the values that name the coupling", "program": "dft", "known_error": "In our three tests on gaps that end in an empty f level, HSE06 without spin–orbit coupling lay 0 to 1.1 eV above the measured optical gap."}, "notes": ["The change that spin–orbit coupling makes to the gap is from HSE06 made self-consistent with it.", "The remaining notes are on the crystal's structure and ground state.", "The ground state's two gaps alone don't show whether spin–orbit coupling has inverted the bands."], "values": {"band_gap_eV": 2.21, "gap_type": "direct", "valence_top_at": "Γ", "conduction_bottom_at": "Γ", "least_direct_gap_eV": 2.21, "band_gap_with_spin_orbit_eV": 1.85, "gap_type_with_spin_orbit": "indirect, but nearly direct", "least_direct_gap_with_spin_orbit_eV": 1.86}, "structure": {"cell": {"a": 8.157}, "sites": [["K", "8c", 0.25, 0.25, 0.25], ["Mg", "4a", 0, 0, 0], ["Pu", "4b", 0.5, 0.5, 0.5], ["O", "24e", 0.2591, 0, 0]], "relaxed_in": "r²SCAN", "starting_structure": "a calculated one from the Alexandria database"}, "ground_state": {"method": "r²SCAN", "program": "dft", "energy_above_hull_meV_per_atom": 99, "band_gap_eV": 0.5, "band_gap_with_spin_orbit_eV": 0.25, "magnetic_order": "none"}, "run_times": {"this_property": ["HSE06 single point with band energies (10 atoms, 5×5×5 k-mesh, bands at 4 k-points): 50 s on 16 vCPUs (Intel Xeon).", "HSE06+SOC single point with band energies (10 atoms, 5×5×5 k-mesh, bands at 2 k-points): 3.1 min on 16 vCPUs (Intel Xeon).", "Together these used 63 vCPU-minutes."]}}